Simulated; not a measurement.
{"formula": "WMoTe3Se", "space_group": "P-6m2", "property": "electric field gradients and quadrupole couplings", "method": {"name": "r²SCAN+rVV10", "program": "dft", "known_error": "In our tests on 74 crystals, 83 quadrupole couplings of various elements lay typically 10% from the measured ones, and within 25% four times in five, though small ones can be far off."}, "notes": ["The gradients are for atoms at rest. Vzz is the tensor's principal value of largest size. A coupling is the size of eQVzz/h, for the isotope's tabulated quadrupole moment Q (Stone, IAEA, INDC(NDS)-0833, 2021). A site's number counts its element's sites in the structure's order.", "Spin–orbit coupling is left out, which can move the gradients at and beside W and Te. In our tests it moved some heavy elements' by next to nothing, and Bi's in Bi₂Se₃ by over half.", "We haven't compared a gradient at W with measurement, so the known error doesn't cover it.", "The remaining notes are on the crystal's structure and ground state.", "With spin–orbit coupling a gap in r²SCAN+rVV10 is usually too narrow, so it needn't be nearer the real one than the gap without."], "caution": "The crystal's structure or ground state is in some doubt; see the notes after the results.", "values": {"sites": {"W": {"Vzz_1e21_V_per_m2": -17.4, "asymmetry": 0.0}, "Mo1": {"Vzz_1e21_V_per_m2": -9.21, "asymmetry": 0.0, "Vzz_axis": "along c", "isotope": "95Mo", "quadrupole_coupling_size_MHz": 4.9, "highest_NQR_line_MHz": 1.47}, "Mo2": {"Vzz_1e21_V_per_m2": -5.92, "asymmetry": 0.0, "Vzz_axis": "along c", "isotope": "95Mo", "quadrupole_coupling_size_MHz": 3.15, "highest_NQR_line_MHz": 0.944}, "Te1": {"Vzz_1e21_V_per_m2": -19.6, "asymmetry": 0.0}, "Te2": {"Vzz_1e21_V_per_m2": -16.1, "asymmetry": 0.0}, "Te3": {"Vzz_1e21_V_per_m2": -15.8, "asymmetry": 0.0}, "Se": {"Vzz_1e21_V_per_m2": -11.4, "asymmetry": 0.0}}}, "structure": {"cell": {"a": 3.478, "c": 27.853}, "sites": [["W", "2g", 0, 0, 0.2429], ["Mo", "1c", "1/3", "2/3", 0], ["Mo", "1d", "1/3", "2/3", 0.5], ["Te", "2g", 0, 0, 0.4347], ["Te", "2h", "1/3", "2/3", 0.1774], ["Te", "2h", "1/3", "2/3", 0.3083], ["Se", "2g", 0, 0, 0.0576]], "relaxed_in": "r²SCAN+rVV10", "starting_structure": "a calculated one from the Alexandria database"}, "ground_state": {"method": "r²SCAN+rVV10", "program": "dft", "energy_above_hull_meV_per_atom": 51, "magnetic_order": "none"}, "notes_on_the_results": {"notes": ["By Löwdin's projections, Mo1's d orbitals hold 5.17 electrons, and dxy + dx²−y² − (dxz + dyz)/2 − dz² is −0.05, with z along the axis of Vzz; Mo2's d orbitals hold 5.48 electrons, and dxy + dx²−y² − (dxz + dyz)/2 − dz² is +0.02, with z along the axis of Vzz. These counts move charge from anions to cations, so they compare only between sites with like neighbours, and to about 0.03 electron. A positive imbalance makes Vzz more positive, but uneven p orbitals, which aren't counted, often outweigh it.", "The remaining notes are on the crystal's structure and ground state.", "In r²SCAN+rVV10, a gap as narrow as this crystal's is often half the real one, or less."]}, "run_times": {"this_property": ["r²SCAN+rVV10 single point with electric field gradients (12 atoms, 242 k-points): 26 s on 4 vCPUs (AMD EPYC).", "r²SCAN+rVV10 single point (12 atoms, 242 k-points): 83 s on 4 vCPUs (Intel Xeon).", "Together these used 7.3 vCPU-minutes."]}}